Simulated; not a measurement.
{"material": "amorphous Sn₀.₅Ti₀.₅O₁.₄₅N₀.₃₆ on GaN", "family": "amorphous insulators on GaN and silicon carbide", "design": {"channel": "GaN", "host": "Ti", "guest": "Sn", "share": 0.5, "nitrogen": 0.2}, "what": "one periodic stack of amorphous Sn₀.₅Ti₀.₅O₁.₄₅N₀.₃₆ and GaN(0001), with two interfaces", "formula": "Ga120Sn20Ti20H18N136O65", "method": "Quenched from the melt with the learned potential PET-MAD, and partly relaxed in r²SCAN with the channel's inner planes held. The barriers use this stack's line-up, HSE06 edges for the channel, and dielectric-dependent PBE0 edges for the vibrating glass. The channel is two mirrored halves, whose backs are capped with hydrogen and face each other across a gap.", "check_against_measurements": {"summary": "Barriers for holes were compared with 18 photoemission values from three groups, mostly of simple oxides on GaN. A change of insulator within one group's values was 0.63 eV off, against 1.03 eV for predicting no change, but among the metal oxides alone it was hardly better than predicting no change. Barriers for electrons failed the same check (1.6 eV off, no better than no change), and oxynitrides, the interface's own dipole and the other properties are unchecked.", "properties": {"barrier for holes": {"bar": "missed, with an error in a change of 0.63 eV, where 0.5 was allowed and predicting no change gives 1.03", "least_change_taken_as_resolved": "0.65 eV"}}, "failed": {"barrier for electrons": "an error in a change of 1.63 eV, against a bar of 0.50 and 1.60 for predicting no change"}}, "known_limit": "Against 12 measured cases on GaN and SiC, ten of this method's conduction edges were within about 0.8 eV, as often high as low. MgO's was about 3 eV too low, and that of an oxide of Al and Ti 1.5 eV too high. So a change in the barrier for electrons between insulators was no better than predicting none.", "caveats": ["By our own rule, a cell is partly crystallised if its cations' strongest Bragg peak is over half a perfect crystal's. Glassy ones have 0.15 to 0.4 of it, and some lie between.", "The hybrid's gaps of these glasses can miss those of real films by about 2 eV either way. Silica's is 9.9 eV against a measured 8.9 (Afanas'ev and Stesmans, 2000), and MgO's barriers on GaN are 2.3 eV for holes and 0.1 for electrons, against a measured 1.2 and 2.8 (Supardan and colleagues, 2019)."], "against_photoemission": "This very pair wasn't compared. In the check's TiO₂ on GaN, the insulator's conduction edge over the channel's valence edge is 0.53 eV above one group's measured value, and the barrier for holes is 0.34 eV above one group's measured value. Nitrogen moves the valence edge, and this design may miss by another amount.", "quench_ps": 14.1, "partly_crystallised": false, "strongest_bragg_peak_of_the_cations": 0.383, "barriers_ev": {"electrons": 0.307, "holes": -0.199}, "r2scan_gap_at_one_k_point_ev": 2.165, "largest_force_left_ev_angstrom": 0.1, "structure_from_learned_potential": {"lattice_angstrom": [[9.567, 5.524, 0.0], [-9.567, 5.524, 0.0], [0.0, 0.0, 46.181]], "sites_fractional": [["Ga", 0.9993, 0.5015, 0.6071], ["Ga", 0.1655, 0.836, 0.6072], ["Ga", 0.9999, 0.0018, 0.6075], ["Ga", 0.1646, 0.3334, 0.6073], ["Ga", 0.3327, 0.6715, 0.6088], ["Ga", 0.3331, 0.1698, 0.6069], ["Ga", 0.4979, 0.5021, 0.609], ["Ga", 0.6634, 0.8357, 0.6076], ["Ga", 0.4983, 0.0059, 0.6075], ["Ga", 0.6643, 0.3348, 0.6072], ["Ga", 0.829, 0.6666, 0.6061], ["Ga", 0.8314, 0.1701, 0.6074], ["N", 0.1663, 0.6695, 0.5939], ["N", 0.3306, 0.0021, 0.5934], ["N", 0.1656, 0.1668, 0.5933], ["N", 0.3308, 0.5036, 0.5948], ["N", 0.4984, 0.8376, 0.594], ["N", 0.497, 0.3363, 0.593], ["N", 0.6629, 0.6689, 0.5935], ["N", 0.8324, 0.0015, 0.5945], ["N", 0.6638, 0.1684, 0.593], ["N", 0.833, 0.5016, 0.5931], ["N", 0.9979, 0.8342, 0.5936], ["N", 0.9998, 0.3356, 0.5935], ["Ga", 0.1669, 0.667, 0.5516], ["Ga", 0.3332, 0.0004, 0.5513], ["Ga", 0.1668, 0.1666, 0.5513], ["Ga", 0.3334, 0.5007, 0.5521], ["Ga", 0.4996, 0.8338, 0.5517], ["Ga", 0.4997, 0.334, 0.5514], ["Ga", 0.6656, 0.6666, 0.5514], ["Ga", 0.8332, 0.0001, 0.5517], ["Ga", 0.6661, 0.1669, 0.5513], ["Ga", 0.8333, 0.4999, 0.5512], ["Ga", 1.0, 0.8336, 0.5513], ["Ga", 0.0001, 0.3337, 0.5514], ["N", 0.0, 0.5, 0.5375], ["N", 0.1667, 0.8333, 0.5375], ["N", 0.0, 0.0, 0.5375], ["N", 0.1667, 0.3333, 0.5375], ["N", 0.3333, 0.6667, 0.5375], ["N", 0.3333, 0.1667, 0.5375], ["N", 0.5, 0.5, 0.5375], ["N", 0.6667, 0.8333, 0.5375], ["N", 0.5, 0.0, 0.5375], ["N", 0.6667, 0.3333, 0.5375], ["N", 0.8333, 0.6667, 0.5375], ["N", 0.8333, 0.1667, 0.5375], ["Ga", 0.0, 0.5, 0.4951], ["Ga", 0.1667, 0.8333, 0.4951], ["Ga", 0.0, 0.0, 0.4951], ["Ga", 0.1667, 0.3333, 0.4951], ["Ga", 0.3333, 0.6667, 0.4951], ["Ga", 0.3333, 0.1667, 0.4951], ["Ga", 0.5, 0.5, 0.4951], ["Ga", 0.6667, 0.8333, 0.4951], ["Ga", 0.5, 0.0, 0.4951], ["Ga", 0.6667, 0.3333, 0.4951], ["Ga", 0.8333, 0.6667, 0.4951], ["Ga", 0.8333, 0.1667, 0.4951], ["N", 0.1667, 0.6667, 0.4812], ["N", 0.3333, 1.0, 0.4812], ["N", 0.1667, 0.1667, 0.4812], ["N", 0.3333, 0.5, 0.4812], ["N", 0.5, 0.8333, 0.4812], ["N", 0.5, 0.3333, 0.4812], ["N", 0.6667, 0.6667, 0.4812], ["N", 0.8333, 1.0, 0.4812], ["N", 0.6667, 0.1667, 0.4812], ["N", 0.8333, 0.5, 0.4812], ["N", 0.0, 0.8333, 0.4812], ["N", 1.0, 0.3333, 0.4812], ["Ga", 0.1667, 0.6667, 0.4388], ["Ga", 0.3333, 1.0, 0.4388], ["Ga", 0.1667, 0.1667, 0.4388], ["Ga", 0.3333, 0.5, 0.4388], ["Ga", 0.5, 0.8333, 0.4388], ["Ga", 0.5, 0.3333, 0.4388], ["Ga", 0.6667, 0.6667, 0.4388], ["Ga", 0.8333, 1.0, 0.4388], ["Ga", 0.6667, 0.1667, 0.4388], ["Ga", 0.8333, 0.5, 0.4388], ["Ga", 0.0, 0.8333, 0.4388], ["Ga", 1.0, 0.3333, 0.4388], ["N", 0.0, 0.5, 0.425], ["N", 0.1667, 0.8333, 0.425], ["N", 0.0, 0.0, 0.425], ["N", 0.1667, 0.3333, 0.425], ["N", 0.3333, 0.6667, 0.425], ["N", 0.3333, 0.1667, 0.425], ["N", 0.5, 0.5, 0.425], ["N", 0.6667, 0.8333, 0.425], ["N", 0.5, 0.0, 0.425], ["N", 0.6667, 0.3333, 0.425], ["N", 0.8333, 0.6667, 0.425], ["N", 0.8333, 0.1667, 0.425], ["Ga", 0.0, 0.5, 0.3826], ["Ga", 0.1667, 0.8333, 0.3826], ["Ga", 0.0, 0.0, 0.3826], ["Ga", 0.1667, 0.3333, 0.3826], ["Ga", 0.3333, 0.6667, 0.3826], ["Ga", 0.3333, 0.1667, 0.3826], ["Ga", 0.5, 0.5, 0.3826], ["Ga", 0.6667, 0.8333, 0.3826], ["Ga", 0.5, 0.0, 0.3826], ["Ga", 0.6667, 0.3333, 0.3826], ["Ga", 0.8333, 0.6667, 0.3826], ["Ga", 0.8333, 0.1667, 0.3826], ["N", 0.1667, 0.6667, 0.3687], ["N", 0.3333, 1.0, 0.3687], ["N", 0.1667, 0.1667, 0.3687], ["N", 0.3333, 0.5, 0.3687], ["N", 0.5, 0.8333, 0.3687], ["N", 0.5, 0.3333, 0.3687], ["N", 0.6667, 0.6667, 0.3687], ["N", 0.8333, 1.0, 0.3687], ["N", 0.6667, 0.1667, 0.3687], ["N", 0.8333, 0.5, 0.3687], ["N", 0.0, 0.8333, 0.3687], ["N", 1.0, 0.3333, 0.3687], ["H", 0.3333, 1.0, 0.3467], ["H", 0.1667, 0.1667, 0.3467], ["H", 0.3333, 0.5, 0.3467], ["H", 0.5, 0.8333, 0.3467], ["H", 0.6667, 0.6667, 0.3467], ["H", 0.6667, 0.1667, 0.3467], ["H", 0.8333, 0.5, 0.3467], ["H", 0.0, 0.8333, 0.3467], ["H", 1.0, 0.3333, 0.3467], ["Ga", 0.9996, 0.5007, 0.9988], ["Ga", 0.1643, 0.8309, 0.003], ["Ga", 0.0013, 0.0018, 0.0005], ["Ga", 0.1681, 0.3367, 0.0006], ["Ga", 0.3311, 0.6664, 0.0011], ["Ga", 0.3339, 0.1691, 0.0007], ["Ga", 0.4974, 0.4986, 0.9988], ["Ga", 0.6655, 0.8383, 0.9979], ["Ga", 0.4941, 0.9992, 0.9994], ["Ga", 0.6692, 0.3363, 0.9985], ["Ga", 0.8328, 0.6718, 0.9997], ["Ga", 0.8355, 0.1684, 0.0012], ["N", 0.1633, 0.6635, 0.0152], ["N", 0.3297, 0.0009, 0.0149], ["N", 0.1665, 0.169, 0.014], ["N", 0.3339, 0.5018, 0.0144], ["N", 0.4991, 0.8351, 0.0133], ["N", 0.5038, 0.3355, 0.014], ["N", 0.6646, 0.6696, 0.0126], ["N", 0.8329, 0.9988, 0.0138], ["N", 0.6651, 0.1667, 0.0129], ["N", 0.8336, 0.5039, 0.0123], ["N", 0.9979, 0.8348, 0.0145], ["N", 0.0011, 0.3364, 0.0144], ["Ga", 0.166, 0.6653, 0.0568], ["Ga", 0.3334, 0.0006, 0.0566], ["Ga", 0.1668, 0.1671, 0.0562], ["Ga", 0.3338, 0.5002, 0.0563], ["Ga", 0.5004, 0.8337, 0.0558], ["Ga", 0.5011, 0.3341, 0.0559], ["Ga", 0.666, 0.6671, 0.0553], ["Ga", 0.8329, 0.9992, 0.056], ["Ga", 0.6662, 0.1668, 0.0556], ["Ga", 0.8335, 0.5004, 0.0555], ["Ga", 0.9994, 0.8335, 0.0566], ["Ga", 0.0007, 0.3342, 0.0563], ["N", 0.0, 0.5, 0.0701], ["N", 0.1667, 0.8333, 0.0701], ["N", 0.0, 0.0, 0.0701], ["N", 0.1667, 0.3333, 0.0701], ["N", 0.3333, 0.6667, 0.0701], ["N", 0.3333, 0.1667, 0.0701], ["N", 0.5, 0.5, 0.0701], ["N", 0.6667, 0.8333, 0.0701], ["N", 0.5, 0.0, 0.0701], ["N", 0.6667, 0.3333, 0.0701], ["N", 0.8333, 0.6667, 0.0701], ["N", 0.8333, 0.1667, 0.0701], ["Ga", 0.0, 0.5, 0.1125], ["Ga", 0.1667, 0.8333, 0.1125], ["Ga", 0.0, 0.0, 0.1125], ["Ga", 0.1667, 0.3333, 0.1125], ["Ga", 0.3333, 0.6667, 0.1125], ["Ga", 0.3333, 0.1667, 0.1125], ["Ga", 0.5, 0.5, 0.1125], ["Ga", 0.6667, 0.8333, 0.1125], ["Ga", 0.5, 0.0, 0.1125], ["Ga", 0.6667, 0.3333, 0.1125], ["Ga", 0.8333, 0.6667, 0.1125], ["Ga", 0.8333, 0.1667, 0.1125], ["N", 0.1667, 0.6667, 0.1263], ["N", 0.3333, 1.0, 0.1263], ["N", 0.1667, 0.1667, 0.1263], ["N", 0.3333, 0.5, 0.1263], ["N", 0.5, 0.8333, 0.1263], ["N", 0.5, 0.3333, 0.1263], ["N", 0.6667, 0.6667, 0.1263], ["N", 0.8333, 1.0, 0.1263], ["N", 0.6667, 0.1667, 0.1263], ["N", 0.8333, 0.5, 0.1263], ["N", 0.0, 0.8333, 0.1263], ["N", 1.0, 0.3333, 0.1263], ["Ga", 0.1667, 0.6667, 0.1687], ["Ga", 0.3333, 1.0, 0.1687], ["Ga", 0.1667, 0.1667, 0.1687], ["Ga", 0.3333, 0.5, 0.1687], ["Ga", 0.5, 0.8333, 0.1687], ["Ga", 0.5, 0.3333, 0.1687], ["Ga", 0.6667, 0.6667, 0.1687], ["Ga", 0.8333, 1.0, 0.1687], ["Ga", 0.6667, 0.1667, 0.1687], ["Ga", 0.8333, 0.5, 0.1687], ["Ga", 0.0, 0.8333, 0.1687], ["Ga", 1.0, 0.3333, 0.1687], ["N", 0.0, 0.5, 0.1826], ["N", 0.1667, 0.8333, 0.1826], ["N", 0.0, 0.0, 0.1826], ["N", 0.1667, 0.3333, 0.1826], ["N", 0.3333, 0.6667, 0.1826], ["N", 0.3333, 0.1667, 0.1826], ["N", 0.5, 0.5, 0.1826], ["N", 0.6667, 0.8333, 0.1826], ["N", 0.5, 0.0, 0.1826], ["N", 0.6667, 0.3333, 0.1826], ["N", 0.8333, 0.6667, 0.1826], ["N", 0.8333, 0.1667, 0.1826], ["Ga", 0.0, 0.5, 0.225], ["Ga", 0.1667, 0.8333, 0.225], ["Ga", 0.0, 0.0, 0.225], ["Ga", 0.1667, 0.3333, 0.225], ["Ga", 0.3333, 0.6667, 0.225], ["Ga", 0.3333, 0.1667, 0.225], ["Ga", 0.5, 0.5, 0.225], ["Ga", 0.6667, 0.8333, 0.225], ["Ga", 0.5, 0.0, 0.225], ["Ga", 0.6667, 0.3333, 0.225], ["Ga", 0.8333, 0.6667, 0.225], ["Ga", 0.8333, 0.1667, 0.225], ["N", 0.1667, 0.6667, 0.2388], ["N", 0.3333, 1.0, 0.2388], ["N", 0.1667, 0.1667, 0.2388], ["N", 0.3333, 0.5, 0.2388], ["N", 0.5, 0.8333, 0.2388], ["N", 0.5, 0.3333, 0.2388], ["N", 0.6667, 0.6667, 0.2388], ["N", 0.8333, 1.0, 0.2388], ["N", 0.6667, 0.1667, 0.2388], ["N", 0.8333, 0.5, 0.2388], ["N", 0.0, 0.8333, 0.2388], ["N", 1.0, 0.3333, 0.2388], ["H", 0.3333, 1.0, 0.2609], ["H", 0.1667, 0.1667, 0.2609], ["H", 0.3333, 0.5, 0.2609], ["H", 0.5, 0.8333, 0.2609], ["H", 0.6667, 0.6667, 0.2609], ["H", 0.6667, 0.1667, 0.2609], ["H", 0.8333, 0.5, 0.2609], ["H", 0.0, 0.8333, 0.2609], ["H", 1.0, 0.3333, 0.2609], ["Sn", 0.8424, 0.3502, 0.9272], ["Ti", 0.8129, 0.6048, 0.8833], ["O", 0.1904, 0.2773, 0.8473], ["N", 0.435, 0.5625, 0.8487], ["O", 0.4608, 0.1764, 0.6983], ["O", 0.3546, 0.1923, 0.9612], ["O", 0.4452, 0.8304, 0.9145], ["O", 0.6404, 0.8252, 0.6481], ["O", 0.1361, 0.7936, 0.9639], ["O", 0.1099, 0.7366, 0.7771], ["N", 0.4432, 0.2495, 0.9053], ["Ti", 0.9911, 0.1533, 0.9384], ["O", 0.7979, 0.3303, 0.7004], ["Ti", 0.2874, 0.1366, 0.7305], ["N", 0.6583, 0.4871, 0.6978], ["O", 0.6762, 0.542, 0.9078], ["Ti", 0.0048, 0.1536, 0.7399], ["O", 0.0159, 0.0009, 0.6481], ["O", 0.1089, 0.3425, 0.7453], ["O", 0.6271, 0.7519, 0.9033], ["O", 0.1609, 0.6445, 0.9147], ["O", 0.6721, 0.149, 0.9185], ["Sn", 0.6446, 0.6665, 0.6728], ["O", 0.6356, 0.013, 0.6991], ["O", 0.8666, 0.0308, 0.9135], ["Ti", 0.2621, 0.4479, 0.8294], ["O", 0.9418, 0.7716, 0.8999], ["Sn", 0.6522, 0.6608, 0.9387], ["Ti", 0.1168, 0.911, 0.7675], ["N", 0.4952, 0.4988, 0.9584], ["Ti", 0.5102, 0.3505, 0.6672], ["Ti", 0.825, 0.6699, 0.7284], ["Ti", 0.7487, 0.0009, 0.8424], ["O", 0.7896, 0.6708, 0.8456], ["O", 0.061, 0.7084, 0.8446], ["Ti", 0.9934, 0.8707, 0.8403], ["O", 0.8792, 0.1948, 0.8591], ["O", 0.8858, 0.9516, 0.845], ["Sn", 0.0265, 0.8475, 0.9384], ["Ti", 0.1668, 0.5045, 0.9362], ["N", 0.6576, 0.3536, 0.6471], ["N", 0.4465, 0.9823, 0.9595], ["O", 0.8305, 0.0759, 0.7527], ["O", 0.1561, 0.99, 0.8573], ["O", 0.9927, 0.4759, 0.9588], ["O", 0.7006, 0.3362, 0.8324], ["Sn", 0.6139, 0.6347, 0.8247], ["O", 0.2942, 0.9993, 0.7496], ["O", 0.8253, 0.6769, 0.6464], ["N", 0.5169, 0.8544, 0.7636], ["O", 0.9762, 0.813, 0.7422], ["Ti", 0.1414, 0.6732, 0.8084], ["N", 0.8788, 0.4734, 0.8876], ["Sn", 0.9966, 0.8376, 0.6722], ["O", 0.3311, 0.7006, 0.6489], ["Ti", 0.4429, 0.4388, 0.7732], ["Ti", 0.4375, 0.7638, 0.8008], ["O", 0.8157, 0.1875, 0.6452], ["O", 0.0046, 0.5206, 0.6472], ["O", 0.2794, 0.2946, 0.6994], ["Ti", 0.2359, 0.4265, 0.7172], ["O", 0.1492, 0.2949, 0.6462], ["O", 0.3926, 0.5239, 0.7401], ["O", 0.4473, 0.3061, 0.7475], ["Sn", 0.3451, 0.3426, 0.9333], ["O", 0.3047, 0.3656, 0.797], ["O", 0.1931, 0.5373, 0.6983], ["N", 0.4972, 0.4993, 0.6499], ["O", 0.3279, 0.8592, 0.6919], ["N", 0.6606, 0.2376, 0.7632], ["N", 0.9895, 0.1608, 0.698], ["N", 0.1267, 0.0897, 0.7505], ["O", 0.3144, 0.5093, 0.9115], ["O", 0.4752, 0.0019, 0.6476], ["O", 0.7206, 0.0889, 0.8115], ["O", 0.5276, 0.7214, 0.7003], ["Sn", 0.1625, 0.6709, 0.6749], ["O", 0.332, 0.835, 0.8107], ["Sn", 0.6603, 0.9543, 0.916], ["O", 0.2939, 0.665, 0.9618], ["O", 0.8386, 0.7062, 0.9589], ["Sn", 0.6366, 0.3295, 0.7272], ["Sn", 0.0724, 0.2798, 0.8788], ["O", 0.6647, 0.8408, 0.9571], ["Ti", 0.3476, 0.0277, 0.674], ["N", 0.1056, 0.4672, 0.8549], ["Sn", 0.8277, 0.4893, 0.671], ["Sn", 0.2544, 0.0953, 0.891], ["Ti", 0.3089, 0.8255, 0.9399], ["Sn", 0.5015, 0.8583, 0.6735], ["O", 0.6829, 0.3279, 0.9572], ["N", 0.1578, 0.195, 0.9093], ["O", 0.6276, 0.9444, 0.8722], ["Ti", 0.1317, 0.1739, 0.6728], ["O", 0.0243, 0.0089, 0.9595], ["O", 0.6151, 0.8207, 0.8222], ["O", 0.1648, 0.8448, 0.648], ["N", 0.0149, 0.3314, 0.9172], ["O", 0.2539, 0.587, 0.8024], ["O", 0.1803, 0.0167, 0.6919], ["Ti", 0.5405, 0.7176, 0.7433], ["Sn", 0.5064, 0.1666, 0.9377], ["Sn", 0.7462, 0.4054, 0.7917], ["O", 0.0402, 0.9078, 0.8034], ["O", 0.3475, 0.1731, 0.6479], ["Sn", 0.661, 0.0595, 0.7708], ["O", 0.3066, 0.7314, 0.8653], ["N", 0.9827, 0.6637, 0.6936], ["Ti", 0.1262, 0.6333, 0.8736], ["O", 0.8205, 0.7933, 0.695], ["O", 0.781, 0.5119, 0.7517], ["O", 0.698, 0.7138, 0.7446], ["O", 0.8681, 0.1672, 0.9625], ["O", 0.5061, 0.6305, 0.7852], ["Sn", 0.4382, 0.682, 0.8841], ["O", 0.6062, 0.4804, 0.7978], ["Sn", 0.8147, 0.1657, 0.6863], ["O", 0.1812, 0.3444, 0.9601], ["O", 0.2214, 0.9332, 0.9178], ["O", 0.9473, 0.4831, 0.8067], ["Sn", 0.8832, 0.3751, 0.8471]]}, "structure_after_r2scan": {"lattice_angstrom": [[9.567, 5.524, 0.0], [-9.567, 5.524, 0.0], [0.0, 0.0, 46.181]], "sites_fractional": [["Ga", 0.0015, 0.5, 0.607], ["Ga", 0.1671, 0.8337, 0.6072], ["Ga", 0.0009, 0.9993, 0.6078], ["Ga", 0.1655, 0.3303, 0.6079], ["Ga", 0.3339, 0.6691, 0.6088], ["Ga", 0.3349, 0.1672, 0.6069], ["Ga", 0.4992, 0.4998, 0.609], ["Ga", 0.6655, 0.8335, 0.608], ["Ga", 0.5003, 0.0028, 0.6077], ["Ga", 0.6662, 0.3326, 0.6066], ["Ga", 0.8309, 0.665, 0.6059], ["Ga", 0.8318, 0.1663, 0.6074], ["N", 0.1681, 0.6678, 0.5939], ["N", 0.3327, 0.9999, 0.5936], ["N", 0.1671, 0.1646, 0.5936], ["N", 0.3316, 0.5007, 0.5951], ["N", 0.5001, 0.8351, 0.5943], ["N", 0.4986, 0.3342, 0.5931], ["N", 0.6645, 0.667, 0.5937], ["N", 0.834, 0.9985, 0.5944], ["N", 0.6652, 0.1658, 0.5929], ["N", 0.8351, 0.5004, 0.5931], ["N", 0.9999, 0.8327, 0.5937], ["N", 0.0005, 0.3328, 0.594], ["Ga", 0.1672, 0.6669, 0.5515], ["Ga", 0.3335, 0.0002, 0.5514], ["Ga", 0.1669, 0.1664, 0.5514], ["Ga", 0.3333, 0.5002, 0.5522], ["Ga", 0.4999, 0.8337, 0.5518], ["Ga", 0.4998, 0.3338, 0.5513], ["Ga", 0.6658, 0.6665, 0.5515], ["Ga", 0.8334, 0.9996, 0.5518], ["Ga", 0.6662, 0.1664, 0.5512], ["Ga", 0.8336, 0.4999, 0.5511], ["Ga", 0.0002, 0.8336, 0.5514], ["Ga", 0.0001, 0.3332, 0.5516], ["N", 0.0, 0.5, 0.5375], ["N", 0.1667, 0.8333, 0.5375], ["N", 0.0, 0.0, 0.5375], ["N", 0.1667, 0.3333, 0.5375], ["N", 0.3333, 0.6667, 0.5375], ["N", 0.3333, 0.1667, 0.5375], ["N", 0.5, 0.5, 0.5375], ["N", 0.6667, 0.8333, 0.5375], ["N", 0.5, 0.0, 0.5375], ["N", 0.6667, 0.3333, 0.5375], ["N", 0.8333, 0.6667, 0.5375], ["N", 0.8333, 0.1667, 0.5375], ["Ga", 0.0, 0.5, 0.4951], ["Ga", 0.1667, 0.8333, 0.4951], ["Ga", 0.0, 0.0, 0.4951], ["Ga", 0.1667, 0.3333, 0.4951], ["Ga", 0.3333, 0.6667, 0.4951], ["Ga", 0.3333, 0.1667, 0.4951], ["Ga", 0.5, 0.5, 0.4951], ["Ga", 0.6667, 0.8333, 0.4951], ["Ga", 0.5, 0.0, 0.4951], ["Ga", 0.6667, 0.3333, 0.4951], ["Ga", 0.8333, 0.6667, 0.4951], ["Ga", 0.8333, 0.1667, 0.4951], ["N", 0.1667, 0.6667, 0.4812], ["N", 0.3333, 1.0, 0.4812], ["N", 0.1667, 0.1667, 0.4812], ["N", 0.3333, 0.5, 0.4812], ["N", 0.5, 0.8333, 0.4812], ["N", 0.5, 0.3333, 0.4812], ["N", 0.6667, 0.6667, 0.4812], ["N", 0.8333, 1.0, 0.4812], ["N", 0.6667, 0.1667, 0.4812], ["N", 0.8333, 0.5, 0.4812], ["N", 0.0, 0.8333, 0.4812], ["N", 1.0, 0.3333, 0.4812], ["Ga", 0.1667, 0.6667, 0.4388], ["Ga", 0.3333, 1.0, 0.4388], ["Ga", 0.1667, 0.1667, 0.4388], ["Ga", 0.3333, 0.5, 0.4388], ["Ga", 0.5, 0.8333, 0.4388], ["Ga", 0.5, 0.3333, 0.4388], ["Ga", 0.6667, 0.6667, 0.4388], ["Ga", 0.8333, 1.0, 0.4388], ["Ga", 0.6667, 0.1667, 0.4388], ["Ga", 0.8333, 0.5, 0.4388], ["Ga", 0.0, 0.8333, 0.4388], ["Ga", 1.0, 0.3333, 0.4388], ["N", 0.0, 0.5, 0.425], ["N", 0.1667, 0.8333, 0.425], ["N", 0.0, 0.0, 0.425], ["N", 0.1667, 0.3333, 0.425], ["N", 0.3333, 0.6667, 0.425], ["N", 0.3333, 0.1667, 0.425], ["N", 0.5, 0.5, 0.425], ["N", 0.6667, 0.8333, 0.425], ["N", 0.5, 0.0, 0.425], ["N", 0.6667, 0.3333, 0.425], ["N", 0.8333, 0.6667, 0.425], ["N", 0.8333, 0.1667, 0.425], ["Ga", 0.0, 0.5, 0.3826], ["Ga", 0.1667, 0.8333, 0.3826], ["Ga", 0.0, 0.0, 0.3826], ["Ga", 0.1667, 0.3333, 0.3826], ["Ga", 0.3333, 0.6667, 0.3826], ["Ga", 0.3333, 0.1667, 0.3826], ["Ga", 0.5, 0.5, 0.3826], ["Ga", 0.6667, 0.8333, 0.3826], ["Ga", 0.5, 0.0, 0.3826], ["Ga", 0.6667, 0.3333, 0.3826], ["Ga", 0.8333, 0.6667, 0.3826], ["Ga", 0.8333, 0.1667, 0.3826], ["N", 0.1667, 0.6667, 0.3687], ["N", 0.3333, 1.0, 0.3687], ["N", 0.1667, 0.1667, 0.3687], ["N", 0.3333, 0.5, 0.3687], ["N", 0.5, 0.8333, 0.3687], ["N", 0.5, 0.3333, 0.3687], ["N", 0.6667, 0.6667, 0.3687], ["N", 0.8333, 1.0, 0.3687], ["N", 0.6667, 0.1667, 0.3687], ["N", 0.8333, 0.5, 0.3687], ["N", 0.0, 0.8333, 0.3687], ["N", 1.0, 0.3333, 0.3687], ["H", 0.3333, 1.0, 0.3467], ["H", 0.1667, 0.1667, 0.3467], ["H", 0.3333, 0.5, 0.3467], ["H", 0.5, 0.8333, 0.3467], ["H", 0.6667, 0.6667, 0.3467], ["H", 0.6667, 0.1667, 0.3467], ["H", 0.8333, 0.5, 0.3467], ["H", 0.0, 0.8333, 0.3467], ["H", 1.0, 0.3333, 0.3467], ["Ga", 0.0007, 0.4997, 0.9987], ["Ga", 0.1656, 0.8301, 0.0029], ["Ga", 0.0028, 0.0006, 0.0005], ["Ga", 0.169, 0.3357, 0.0006], ["Ga", 0.3318, 0.6656, 0.0011], ["Ga", 0.3352, 0.1683, 0.0008], ["Ga", 0.4986, 0.4979, 0.9989], ["Ga", 0.6668, 0.8375, 0.9978], ["Ga", 0.495, 0.998, 0.9992], ["Ga", 0.6701, 0.3351, 0.9985], ["Ga", 0.8346, 0.6712, 0.9997], ["Ga", 0.8371, 0.1676, 0.0011], ["N", 0.1643, 0.6628, 0.0151], ["N", 0.3309, 0.0, 0.0148], ["N", 0.1678, 0.1682, 0.014], ["N", 0.335, 0.5011, 0.0143], ["N", 0.5003, 0.8341, 0.0132], ["N", 0.5051, 0.3349, 0.0139], ["N", 0.6663, 0.6692, 0.0125], ["N", 0.8343, 0.9981, 0.0137], ["N", 0.6665, 0.1658, 0.0127], ["N", 0.8347, 0.5029, 0.0122], ["N", 0.9995, 0.834, 0.0145], ["N", 0.0023, 0.3357, 0.0144], ["Ga", 0.166, 0.6652, 0.0567], ["Ga", 0.3334, 0.0005, 0.0566], ["Ga", 0.1669, 0.1671, 0.0562], ["Ga", 0.3338, 0.5001, 0.0563], ["Ga", 0.5005, 0.8337, 0.0557], ["Ga", 0.5013, 0.3341, 0.0559], ["Ga", 0.6662, 0.6671, 0.0553], ["Ga", 0.8331, 0.9991, 0.056], ["Ga", 0.6663, 0.1666, 0.0556], ["Ga", 0.8336, 0.5003, 0.0554], ["Ga", 0.9995, 0.8334, 0.0566], ["Ga", 0.0008, 0.3342, 0.0562], ["N", 0.0, 0.5, 0.0701], ["N", 0.1667, 0.8333, 0.0701], ["N", 0.0, 0.0, 0.0701], ["N", 0.1667, 0.3333, 0.0701], ["N", 0.3333, 0.6667, 0.0701], ["N", 0.3333, 0.1667, 0.0701], ["N", 0.5, 0.5, 0.0701], ["N", 0.6667, 0.8333, 0.0701], ["N", 0.5, 0.0, 0.0701], ["N", 0.6667, 0.3333, 0.0701], ["N", 0.8333, 0.6667, 0.0701], ["N", 0.8333, 0.1667, 0.0701], ["Ga", 0.0, 0.5, 0.1125], ["Ga", 0.1667, 0.8333, 0.1125], ["Ga", 0.0, 0.0, 0.1125], ["Ga", 0.1667, 0.3333, 0.1125], ["Ga", 0.3333, 0.6667, 0.1125], ["Ga", 0.3333, 0.1667, 0.1125], ["Ga", 0.5, 0.5, 0.1125], ["Ga", 0.6667, 0.8333, 0.1125], ["Ga", 0.5, 0.0, 0.1125], ["Ga", 0.6667, 0.3333, 0.1125], ["Ga", 0.8333, 0.6667, 0.1125], ["Ga", 0.8333, 0.1667, 0.1125], ["N", 0.1667, 0.6667, 0.1263], ["N", 0.3333, 1.0, 0.1263], ["N", 0.1667, 0.1667, 0.1263], ["N", 0.3333, 0.5, 0.1263], ["N", 0.5, 0.8333, 0.1263], ["N", 0.5, 0.3333, 0.1263], ["N", 0.6667, 0.6667, 0.1263], ["N", 0.8333, 1.0, 0.1263], ["N", 0.6667, 0.1667, 0.1263], ["N", 0.8333, 0.5, 0.1263], ["N", 0.0, 0.8333, 0.1263], ["N", 1.0, 0.3333, 0.1263], ["Ga", 0.1667, 0.6667, 0.1687], ["Ga", 0.3333, 1.0, 0.1687], ["Ga", 0.1667, 0.1667, 0.1687], ["Ga", 0.3333, 0.5, 0.1687], ["Ga", 0.5, 0.8333, 0.1687], ["Ga", 0.5, 0.3333, 0.1687], ["Ga", 0.6667, 0.6667, 0.1687], ["Ga", 0.8333, 1.0, 0.1687], ["Ga", 0.6667, 0.1667, 0.1687], ["Ga", 0.8333, 0.5, 0.1687], ["Ga", 0.0, 0.8333, 0.1687], ["Ga", 1.0, 0.3333, 0.1687], ["N", 0.0, 0.5, 0.1826], ["N", 0.1667, 0.8333, 0.1826], ["N", 0.0, 0.0, 0.1826], ["N", 0.1667, 0.3333, 0.1826], ["N", 0.3333, 0.6667, 0.1826], ["N", 0.3333, 0.1667, 0.1826], ["N", 0.5, 0.5, 0.1826], ["N", 0.6667, 0.8333, 0.1826], ["N", 0.5, 0.0, 0.1826], ["N", 0.6667, 0.3333, 0.1826], ["N", 0.8333, 0.6667, 0.1826], ["N", 0.8333, 0.1667, 0.1826], ["Ga", 0.0, 0.5, 0.225], ["Ga", 0.1667, 0.8333, 0.225], ["Ga", 0.0, 0.0, 0.225], ["Ga", 0.1667, 0.3333, 0.225], ["Ga", 0.3333, 0.6667, 0.225], ["Ga", 0.3333, 0.1667, 0.225], ["Ga", 0.5, 0.5, 0.225], ["Ga", 0.6667, 0.8333, 0.225], ["Ga", 0.5, 0.0, 0.225], ["Ga", 0.6667, 0.3333, 0.225], ["Ga", 0.8333, 0.6667, 0.225], ["Ga", 0.8333, 0.1667, 0.225], ["N", 0.1667, 0.6667, 0.2388], ["N", 0.3333, 1.0, 0.2388], ["N", 0.1667, 0.1667, 0.2388], ["N", 0.3333, 0.5, 0.2388], ["N", 0.5, 0.8333, 0.2388], ["N", 0.5, 0.3333, 0.2388], ["N", 0.6667, 0.6667, 0.2388], ["N", 0.8333, 1.0, 0.2388], ["N", 0.6667, 0.1667, 0.2388], ["N", 0.8333, 0.5, 0.2388], ["N", 0.0, 0.8333, 0.2388], ["N", 1.0, 0.3333, 0.2388], ["H", 0.3333, 1.0, 0.2609], ["H", 0.1667, 0.1667, 0.2609], ["H", 0.3333, 0.5, 0.2609], ["H", 0.5, 0.8333, 0.2609], ["H", 0.6667, 0.6667, 0.2609], ["H", 0.6667, 0.1667, 0.2609], ["H", 0.8333, 0.5, 0.2609], ["H", 0.0, 0.8333, 0.2609], ["H", 1.0, 0.3333, 0.2609], ["Sn", 0.8447, 0.3444, 0.9272], ["Ti", 0.8156, 0.5967, 0.8838], ["O", 0.1975, 0.2708, 0.8487], ["N", 0.4402, 0.556, 0.8485], ["O", 0.4629, 0.1678, 0.6983], ["O", 0.3584, 0.1905, 0.9614], ["O", 0.4486, 0.8259, 0.9142], ["O", 0.6398, 0.8141, 0.6485], ["O", 0.1393, 0.7922, 0.9637], ["O", 0.1209, 0.725, 0.7756], ["N", 0.4475, 0.2478, 0.9051], ["Ti", 0.9934, 0.1497, 0.9385], ["O", 0.7989, 0.3185, 0.7], ["Ti", 0.2879, 0.1254, 0.7306], ["N", 0.6613, 0.4766, 0.6979], ["O", 0.6802, 0.5362, 0.9087], ["Ti", 0.0039, 0.1405, 0.7402], ["O", 0.0182, 0.994, 0.6484], ["O", 0.1033, 0.3295, 0.746], ["O", 0.6306, 0.7455, 0.9033], ["O", 0.1624, 0.6391, 0.9145], ["O", 0.6748, 0.1435, 0.9183], ["Sn", 0.6446, 0.6556, 0.6732], ["O", 0.6349, 0.0014, 0.7002], ["O", 0.8693, 0.0265, 0.9134], ["Ti", 0.2671, 0.4366, 0.8294], ["O", 0.9473, 0.7649, 0.8997], ["Sn", 0.6562, 0.6574, 0.939], ["Ti", 0.1205, 0.8981, 0.7672], ["N", 0.4965, 0.4981, 0.9584], ["Ti", 0.5167, 0.3416, 0.6663], ["Ti", 0.8254, 0.6574, 0.7287], ["Ti", 0.7546, 0.9917, 0.8419], ["O", 0.7943, 0.6607, 0.8457], ["O", 0.0657, 0.7005, 0.8445], ["Ti", 0.0, 0.8609, 0.8408], ["O", 0.8833, 0.1857, 0.8586], ["O", 0.8924, 0.9423, 0.8451], ["Sn", 0.031, 0.8463, 0.9379], ["Ti", 0.1689, 0.5012, 0.9363], ["N", 0.6633, 0.3435, 0.6467], ["N", 0.4497, 0.9786, 0.9592], ["O", 0.829, 0.0559, 0.7528], ["O", 0.1638, 0.9829, 0.8573], ["O", 0.9952, 0.4728, 0.9587], ["O", 0.7019, 0.3182, 0.8318], ["Sn", 0.6201, 0.6256, 0.8244], ["O", 0.2965, 0.9875, 0.7492], ["O", 0.829, 0.6711, 0.6464], ["N", 0.5166, 0.8388, 0.7645], ["O", 0.9761, 0.7992, 0.743], ["Ti", 0.1445, 0.6626, 0.8079], ["N", 0.8796, 0.4643, 0.8876], ["Sn", 0.9975, 0.8284, 0.6722], ["O", 0.3328, 0.6919, 0.6492], ["Ti", 0.4456, 0.4252, 0.7737], ["Ti", 0.4401, 0.7515, 0.802], ["O", 0.8021, 0.1496, 0.6454], ["O", 0.0081, 0.5115, 0.6473], ["O", 0.2751, 0.2822, 0.7006], ["Ti", 0.2326, 0.4142, 0.7183], ["O", 0.1495, 0.2872, 0.6468], ["O", 0.3916, 0.5089, 0.7412], ["O", 0.4501, 0.2939, 0.7479], ["Sn", 0.3476, 0.339, 0.9335], ["O", 0.3062, 0.3522, 0.7976], ["O", 0.1946, 0.5271, 0.6986], ["N", 0.5004, 0.4893, 0.6499], ["O", 0.3296, 0.8507, 0.692], ["N", 0.6647, 0.2247, 0.7627], ["N", 0.9882, 0.1486, 0.6984], ["N", 0.1282, 0.0775, 0.7508], ["O", 0.316, 0.5045, 0.9116], ["O", 0.4755, 0.9925, 0.6479], ["O", 0.7248, 0.0762, 0.8109], ["O", 0.5276, 0.7101, 0.7008], ["Sn", 0.1647, 0.6616, 0.6751], ["O", 0.3363, 0.8242, 0.8118], ["Sn", 0.6628, 0.9488, 0.9155], ["O", 0.2953, 0.6628, 0.9616], ["O", 0.8432, 0.7059, 0.9588], ["Sn", 0.6381, 0.3168, 0.727], ["Sn", 0.0736, 0.273, 0.8791], ["O", 0.6673, 0.838, 0.9569], ["Ti", 0.3487, 0.0181, 0.6739], ["N", 0.1074, 0.4575, 0.8548], ["Sn", 0.8311, 0.4809, 0.6711], ["Sn", 0.2592, 0.0946, 0.8904], ["Ti", 0.3127, 0.8231, 0.9395], ["Sn", 0.5031, 0.8488, 0.6739], ["O", 0.6844, 0.3232, 0.9571], ["N", 0.1607, 0.1902, 0.9097], ["O", 0.6318, 0.9367, 0.8718], ["Ti", 0.1316, 0.1655, 0.6732], ["O", 0.0272, 0.0059, 0.9596], ["O", 0.6239, 0.8114, 0.8223], ["O", 0.1665, 0.8377, 0.6482], ["N", 0.0172, 0.3269, 0.9173], ["O", 0.2571, 0.5765, 0.8029], ["O", 0.1812, 0.0077, 0.6918], ["Ti", 0.5392, 0.7026, 0.7436], ["Sn", 0.5084, 0.1625, 0.9375], ["Sn", 0.7485, 0.3915, 0.7913], ["O", 0.0453, 0.8918, 0.8037], ["O", 0.3534, 0.168, 0.6479], ["Sn", 0.6602, 0.0441, 0.7703], ["O", 0.3094, 0.7202, 0.865], ["N", 0.9865, 0.6556, 0.6936], ["Ti", 0.1297, 0.6262, 0.8734], ["O", 0.8212, 0.7814, 0.6956], ["O", 0.7823, 0.4977, 0.7516], ["O", 0.6957, 0.6957, 0.745], ["O", 0.8709, 0.1659, 0.9625], ["O", 0.5078, 0.6166, 0.7859], ["Sn", 0.4423, 0.6746, 0.8841], ["O", 0.6104, 0.4686, 0.7982], ["Sn", 0.8137, 0.1521, 0.6865], ["O", 0.1828, 0.3409, 0.9602], ["O", 0.2251, 0.9305, 0.9173], ["O", 0.9488, 0.4756, 0.8067], ["Sn", 0.8862, 0.3668, 0.8472]]}, "definitions": "The barrier for holes is the channel's valence edge less the insulator's, and that for electrons is the insulator's conduction edge less the channel's. By our own rule, the glass's valence edge passes over one filled level for every 20 anions, which in oxides usually puts it 0.2 to 0.7 eV under the highest, and with nitrogen can put it further. Its conduction edge passes over up to as many empty levels that are spread over fewer than ten atoms.", "run_times": ["r²SCAN and HSE06 on the channel's crystal (4 atoms): 11 s on 16 vCPUs (Intel Xeon).", "melt, quench and vibrations of the glass with PET-MAD, 6 runs (107 atoms): 877 to 2,845 s each on 4 vCPUs (AMD EPYC, Intel Xeon).", "r²SCAN relaxation of the glass in the DFT code, 6 runs (107 atoms): 274 to 1,668 s each on 16 vCPUs (AMD EPYC, Intel Xeon).", "levels of the glass in the DFT code, once with HSE06 and twice with dielectric-dependent PBE0, 6 runs (107 atoms): 598 to 853 s each on 16 vCPUs (Intel Xeon).", "melt and quench of the insulator on the channel with PET-MAD, 10 runs (289 atoms): 1,271 to 1,899 s each on 16 vCPUs (AMD EPYC).", "r²SCAN relaxation of the stack in the DFT code, 10 runs (379 atoms): 464 to 1,783 s each on 16 vCPUs (AMD EPYC, Intel Xeon)."]}